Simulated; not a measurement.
{"property": "core-level binding energies and their shifts (XPS)", "surface": "bare W(110)", "species": "GaEt3 (triethylgallium), adsorbed whole. Its Ga is bonded to 3 W of the surface; 3 of its H are each bonded to 1 W of the surface; 3 of its C are each bonded to 1 W of the surface.", "structure_from": "r²SCAN+rVV10 in our DFT code relaxed it, after a search with a learned potential. It's the lowest structure found in which the adsorbate stays whole, but the search also met a lower product of a reaction. In that functional it lies at -2.52 eV from the clean slab and the free adsorbate.", "series": ["Core levels after adsorption of compounds of Ga on bare W(110), changing the ligands", "Core levels after adsorption of GaEt3 on the close-packed faces of bare metals, changing the metal", "Core levels after adsorption of GaEt3 on the metals, nitrides and oxides that meet in selective deposition, changing the surface"], "slab": "The slab was cut from the bulk crystal, with 4 atomic layers. The lowest 2 are held at the bulk's places. Here its cell has 64 W, Ga, 6 C and 15 H in all, on 1.13 nm², which makes 0.88 of the added species per nm².", "definition": "A binding energy is the energy that takes one electron out of that atom's core shell, with the other electrons relaxed and the nuclei held, as in the main line of an X-ray photoelectron spectrum (XPS). It counts from the Fermi level. For a shift from a gas, the clean face's work function is added. A shift is this line less the other, so that a positive one is a higher binding energy. Its initial-state part is the change in the depth of the shell's Kohn–Sham level without a hole, and its final-state part is the rest, which is negative where the hole is better screened. Satellites, multiplets and vibrations are left out.", "method": "Plane-wave PAW DFT in VASP 6.6.1, in r²SCAN, RPBE and PBEsol, all on that one structure, with a cutoff of 450 eV, real-space projectors, Gaussian smearing of 0.15 eV, a Γ-centred 3×3 mesh, and the Coulomb kernel cut off across the vacuum. The PAW files are W_sv_GW, Ga_d, C and H. Each energy is the difference of two self-consistent total energies, with and without the hole (ΔSCF). The hole is spherical and has no spin, and the rest of the core is frozen. The runs have no spin. The electron goes to the Fermi level. Our own classical correction, for a charge and its mirror image with the calculated dipole, takes out the repulsion of the hole's periodic images. Charges are Bader's, from critic2, and count the hole's own. They're only a rough guide to a shift, since a hole makes its atom's basin swell, and the border between two atoms of one element moves easily. So a species' gain of Bader electrons overstates what the hole draws from the slab, most of all where its atom is bonded to the surface. A bond here is a distance within about 0.4 Å of the sum of two covalent radii.", "scale": "The calculation gives only differences, so each functional is made to match one measured line of each element, which no shift depends on: Ga 2p3/2 at 1116.4 eV from the Fermi level in gallium (as given by the X-Ray Data Booklet); C 1s at 290.84 eV in CH4 gas (as given by Wang and Chong, 2025); W 4f7/2 at 31.4 eV from the Fermi level in tungsten (as given by the X-Ray Data Booklet).", "known_errors": "Our lab check was on faces of metals, clean and with atoms or small molecules. r²SCAN missed 19 measured shifts of the substrate's own top atoms by 0.07 eV on average, or 20% of their mean size (RPBE by 0.06 eV and PBEsol by 0.06 eV), and by 0.1 at most, and had the right sign in 15 of the 15 of 0.2 eV or more. It missed 34 binding energies by 0.20 eV on average, or 0.05% (RPBE by 0.26 eV and PBEsol by 0.27 eV), and by 0.7 at most. In a change of those from one species or surface to another it missed by 0.29 eV, or 23% of the changes' mean size. That met our own marks. It had no case like this one, with such a species on this sort of substrate, so these values' errors may be larger. The scale of Ga is set in a metallic crystal, and carries over to other materials less well. On such scales r²SCAN's binding energies of gases were off from measurements by -0.1 to +0.1 eV for Sn, -1.2 to -0.3 eV for Ti, -1.1 to -0.3 eV for Cr, +0.3 to +0.4 eV for Fe and +0.2 to +0.9 eV for Co (at most 0.3%), and no other element was tested. A distance between such a line and another element's has that error too, and shifts between like compounds should be surer. On the molecules by which we chose the PAW files, r²SCAN's shifts differed on average from those of all-electron PySCF, whose whole core relaxes, by 0.04 eV for Ga (2%; 4 molecules; 0.29 eV in the final-state part alone), 0.05 eV for C (1%; 10 molecules; 0.03 eV in the final-state part alone) and 0.07 eV for W (1%; 4 molecules; 0.03 eV in the final-state part alone). In tests on Al, Cu or Ru, a line moved by 0.02 eV on average and 0.07 at most with the holes twice as far apart, at the same coverage (6 holes, in PBEsol); by 0.01 eV on average and 0.02 at most with a finer k-mesh (6 holes, in PBEsol); by 0.04 eV on average and 0.14 at most with a cutoff of 600 eV and exact projectors (6 holes, in r²SCAN). At the top of a tall species the holes' distance moved one by 0.11 eV. No thicker slab of a metal was tested. No shift of a surface species from a free molecule was checked against measurements, and such a one also has the error of the face's vacuum level. The lines are for this coverage, and include the field of the species in the other cells. In three PBEsol tests outside metals, a quarter of the coverage moved a line by 0.14 to 0.37 eV, or 14 to 27% of the species' change to the vacuum level. A line also depends on its structure: bonds 0.02 Å shorter moved one molecule's Hf 4f by 0.22 eV.", "substrate": {"about": "Its own lines are of a hole in a supercell of 64 atoms of the bulk crystal, at the slab's calculated lattice. The scales' crystals have lattices of their own, so even a pure metal's line can differ a little from the one that sets its scale.", "binding_energy_eV": {"W 4f7/2": {"r²SCAN": 31.39, "RPBE": 31.39, "PBEsol": 31.39}}, "clean_face's_work_function_eV": {"r²SCAN": 4.92, "RPBE": 4.68, "PBEsol": 4.92}, "work_function_with_the_species_in_r²SCAN_eV": 3.97}, "lines": [{"line": "Ga 2p3/2", "atom": "Ga1", "which_is": "Ga in GaEt3, bonded to 3 C, and to 3 W of the surface", "atoms_like_it_with_itself": 1, "bond_lengths_ang": {"C": [2.01, 2.02, 2.03], "surface W": [2.69, 2.73, 2.74]}, "height_over_the_clean_face's_outermost_heavy_atom_ang": 2.2, "binding_energy_eV": {"r²SCAN": 1115.96, "RPBE": 1115.96, "PBEsol": 1115.93}, "shifts": [{"from": "free GaEt3's Ga bonded to 3 C", "eV": {"r²SCAN": -1.89, "RPBE": -1.97, "PBEsol": -1.81}, "initial-state_part_in_r²SCAN_eV": 1.04, "final-state_part_in_r²SCAN_eV": -2.93}], "in_r²SCAN": {"bader_charge_without_and_with_the_hole_e": [0.82, 0.86], "species'_gain_of_bader_electrons_with_the_hole": 0.84, "correction_for_the_hole's_images_already_included_eV": 0.0}}, {"line": "C 1s", "atom": "C2", "which_is": "C in GaEt3, bonded to 2 H, C and Ga, and to W of the surface", "atoms_like_it_with_itself": 3, "bond_lengths_ang": {"H": [1.09, 1.14], "C": [1.52], "Ga": [2.02], "surface W": [2.63]}, "height_over_the_clean_face's_outermost_heavy_atom_ang": 2.7, "binding_energy_eV": {"r²SCAN": 283.63, "RPBE": 283.7, "PBEsol": 283.79}, "shifts": [{"from": "free GaEt3's C bonded to 2 H, C and Ga", "eV": {"r²SCAN": -0.94, "RPBE": -1.06, "PBEsol": -0.9}, "initial-state_part_in_r²SCAN_eV": 1.82, "final-state_part_in_r²SCAN_eV": -2.76}], "in_r²SCAN": {"bader_charge_without_and_with_the_hole_e": [-0.43, -1.2], "species'_gain_of_bader_electrons_with_the_hole": 0.6, "range_of_the_like_atoms'_initial-state_shifts_from_this_one_eV": [-0.09, 0.03], "correction_for_the_hole's_images_already_included_eV": -0.02}}, {"line": "C 1s", "atom": "C3", "which_is": "C in GaEt3, bonded to 3 H and C", "atoms_like_it_with_itself": 3, "bond_lengths_ang": {"H": [1.09, 1.1, 1.1], "C": [1.52]}, "height_over_the_clean_face's_outermost_heavy_atom_ang": 3.4, "binding_energy_eV": {"r²SCAN": 284.52, "RPBE": 284.56, "PBEsol": 284.51}, "shifts": [{"from": "free GaEt3's C bonded to 3 H and C", "eV": {"r²SCAN": -0.88, "RPBE": -1.03, "PBEsol": -0.91}, "initial-state_part_in_r²SCAN_eV": 1.27, "final-state_part_in_r²SCAN_eV": -2.15}], "in_r²SCAN": {"bader_charge_without_and_with_the_hole_e": [-0.02, -1.1], "species'_gain_of_bader_electrons_with_the_hole": 0.5, "correction_for_the_hole's_images_already_included_eV": -0.06}}, {"line": "W 4f7/2", "atom": "W4", "which_is": "surface W bonded to H and 10 W, and to C and Ga of the species", "atoms_like_it_with_itself": 3, "bond_lengths_ang": {"H": [2.06], "W": "2.73 to 3.20", "species C": [2.59], "species Ga": [2.69]}, "height_over_the_clean_face's_outermost_heavy_atom_ang": 0.1, "binding_energy_eV": {"r²SCAN": 31.31, "RPBE": 31.31, "PBEsol": 31.33}, "shifts": [{"from": "the substrate's own line", "eV": {"r²SCAN": -0.08, "RPBE": -0.08, "PBEsol": -0.06}, "initial-state_part_in_r²SCAN_eV": 0.05, "final-state_part_in_r²SCAN_eV": -0.13}], "in_r²SCAN": {"bader_charge_without_and_with_the_hole_e": [0.17, -0.44], "correction_for_the_hole's_images_already_included_eV": 0.0}}], "agreement_of_the_functionals": {"shifts_whose_sign_they_agree_on": 3, "shifts_whose_sign_they_disagree_on": 0, "other_shifts_within_0.1_eV_of_zero_in_one_or_more": 1, "their_mean_span": "0.12 eV, or 13% of the shifts' mean size"}, "clean_face's_top_atoms'_binding_energies_in_r²SCAN_eV": ["W bonded to 10 W, 0.0 Å deep: 31.16", "W bonded to 14 W, 2.2 Å deep: 31.40"], "structure": {"about": "In Å, with z along the outward normal. The atoms with lines are numbered, and the rest of the species and the slab's nearest atoms follow.", "cell_ang": [[10.951, 0.0, 0.0], [-3.65, 10.325, 0.0], [0.0, 0.0, 22.0]], "atoms": ["Ga1 0.00 0.00 0.00", "C2 -1.70 -0.96 0.50", "C3 2.70 -0.35 1.24", "W4 1.37 -0.95 -2.11", "C -1.13 2.39 1.29", "C 0.13 1.92 0.58", "H -1.09 3.45 1.55", "H -2.02 2.26 0.66", "H -1.30 1.83 2.21", "H 1.01 1.97 1.23", "H 0.38 2.69 -0.20", "C -1.50 -2.25 1.28", "H -1.01 -2.06 2.24", "H -2.44 -2.76 1.48", "H -0.86 -2.96 0.73", "H -2.48 -1.19 -0.30", "H -2.26 -0.21 1.08", "C 1.64 -1.11 0.46", "H 2.99 0.58 0.73", "H 2.33 -0.08 2.23", "H 3.61 -0.94 1.37", "H 1.23 -1.95 1.02", "H 2.20 -1.68 -0.36", "W -1.44 -0.97 -2.11", "W 0.43 1.69 -2.12", "W 6.78 -0.94 -2.22", "W 2.25 -3.54 -2.22", "W 3.16 -6.07 -2.23", "W 4.10 -0.92 -2.23", "W 0.41 -2.21 -4.35", "W 2.23 0.37 -4.35", "W -2.35 1.67 -2.23", "W -0.50 -3.54 -2.22", "W -3.24 -3.53 -2.22", "W 3.15 -2.22 -4.37", "W 2.25 4.24 -2.21", "W 3.18 1.67 -2.22", "W -0.48 0.35 -4.34"]}, "run_times": ["the ground state of a slab in VASP, in PBEsol and then RPBE and then r²SCAN (86 atoms): 7,109 s on 16 vCPUs (AMD EPYC).", "a core hole of a slab in VASP, in PBEsol and then RPBE and then r²SCAN, 4 runs (86 atoms): 3,722 to 9,561 s each on 16 vCPUs (AMD EPYC, Intel Xeon)."]}